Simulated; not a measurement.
{"formula": "Sr2Pd4AuSn3", "space_group": "P-4m2", "property": "optical response and colour of a metal", "method": {"name": "r²SCAN", "program": "dft", "known_error": "In our tests on 21 metals, its reflectance near 633 nm missed the measured one by 4 percentage points in the median, but by 19 to 28 in copper, TiN and AuAl₂, and in an earlier test by 38 in VN."}, "notes": ["The spectrum is that of independent particles, without local fields or spin–orbit coupling. The free electrons' damping isn't calculated, but taken as 0.1 eV. The transitions between bands are smeared by 0.1 eV, and their lifetimes, which would smooth peaks and dips, are left out.", "A reflectance is a flat surface's at normal incidence, and the colour is that of its mirror reflection in daylight. They and ε are means over polarisations. The film is free-standing and has that mean ε, and the sunlight is AM1.5G. The sphere is far smaller than the wavelength, and a value for a range is a mean over photon energy.", "The lowest plasmon is taken as the first energy at which ε₁ rises through zero with an ε₂ under 2, or under 5 if that zero is sharp. The strongest peak of energy loss can lie far higher. Over 8 eV ε₁ often grazes zero, so the plasmon can be many eV wide, and another zero could have counted. Its energy hasn't been tested against measurement."], "values": {"unscreened_plasma_energy_of_free_electrons_eV": 4.93, "least_unscreened_plasma_energy_over_polarisations_eV": 3.64, "polarisation_of_plasmon_and_onset": "across c", "lowest_plasmon_eV": 11.41, "interband_onset_eV": null, "reflectance_percent": {"450 nm": 46, "550 nm": 53, "633 nm": 65, "650 nm": 67}, "permittivity_at_633_nm": {"ε1": -8.3, "ε2": 8.6}, "interband_ε2": {"0.5 eV": 70, "0.75 eV": 45, "1 eV": 28, "1.25 eV": 20, "1.5 eV": 14, "2 eV": 8.1, "3 eV": 6.5, "5 eV": 5.5}, "plasmonic_quality_−ε1/ε2_at_633_nm": 0.96, "colour_CIELAB": {"L*": 80, "a*": 5, "b*": 10, "C*": 11}, "sunlight_absorbed_by_an_opaque_piece_percent": 33, "daylight_through_a_10_nm_film_percent": 46, "width_of_hyperbolic_range_eV": 0.0, "absorption_of_a_small_sphere_in_water_um2_per_um3": {"400 to 700 nm": 34, "700 to 1350 nm": 5.0}, "mean_interband_ε2_from_800_to_2500_nm": 33}, "structure": {"cell": {"a": 4.568, "c": 10.926}, "sites": [["Sr", "2g", 0, 0.5, 0.2565], ["Pd", "1a", 0, 0, 0], ["Pd", "1b", 0.5, 0.5, 0], ["Pd", "2g", 0, 0.5, 0.6367], ["Au", "1c", 0.5, 0.5, 0.5], ["Sn", "1d", 0, 0, 0.5], ["Sn", "2g", 0, 0.5, 0.8765]], "relaxed_in": "r²SCAN", "starting_structure": "a calculated one from the Alexandria database"}, "ground_state": {"method": "r²SCAN", "program": "dft", "energy_above_hull_meV_per_atom": 34, "magnetic_order": "none"}, "notes_on_the_results": {"notes": ["The free electrons' plasma energy is 4.93 eV (5.5 across c and 3.6 along c). The plasmon is given for light polarised across c, where the crystal conducts best. That polarisation's ε₁ first rises through zero at 4.06 eV, but with an ε₂ of 4.7 that is too damped to count as a plasmon. With such a loss a zero counts only if its width is under a fifth of its energy, and this one's width is more than that energy. The lowest zero that is sharp, or has little loss, is the plasmon at 11.41 eV.", "Up to 8 eV, the mean ε₂ of the transitions between bands has a local peak of 5.7 at 4.6 eV. For light polarised across c, the ε₂ of the transitions between bands is already over 1 at 0.3 eV, the lowest energy that is looked at, so no onset is given. A clear window, in which it stays under 1 just above the plasmon, is looked for only where the plasmon lies under 5 eV.", "At 633 nm, depending on the polarisation, it reflects 63% across c and 69% along c, a contrast of 6 points.", "Between 0.5 and 5 eV, a small sphere of it in water absorbs with its most prominent peak at 3.70 eV, where its cross-section for each volume is 60 μm² per μm³ and ε is −0.90 + 5.0i for the polarisation that absorbs most. The sphere's plasmon needs ε₁ near −3.5 and a small ε₂.", "From 3.68 eV to 4.06 eV, ε₁ is negative for one polarisation and positive for another, and that is the widest of several such stretches. But to count as hyperbolic it has to be larger in size than ε₂ in both, and no such range is 0.05 eV wide. Within that stretch it comes nearest at 3.80 eV, where ε is −0.67 + 4.8i across c and 0.56 + 3.8i along c."]}, "run_times": {"this_property": ["r²SCAN single point with independent-particle optics (10 atoms, 256 k-points, 128-point k-mesh for the optics, 176 bands, k·p interpolation between the k-points): 2.5 min on 4 vCPUs (AMD EPYC)."]}}